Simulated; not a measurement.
{"formula": "Ag4Au4Te", "space_group": "I4/mmm", "property": "plasma frequency and Fermi velocity", "method": {"name": "r²SCAN", "program": "The DFT code and BoltzTraP2 26.3.1", "known_error": "In our tests on 28 metals, its plasma frequencies missed the measured ones by 13% in the median and were mostly too high, most of all in the magnets Fe and FeSn, at 1.7 and 2.6 times the measured."}, "notes": ["BoltzTraP2 interpolated the bands from 134 irreducible k-points. The sums over the Fermi surface are at 300 K, without spin–orbit coupling. The plasma frequency is Drude's, unscreened. All electrons are taken to have one mean free path λ, which isn't calculated. Correlations that make electrons heavier are left out."], "values": {"plasma_frequency_eV": 5.4, "rms_fermi_velocity_1e5_m_per_s": 8.48, "resistivity_times_mean_free_path_1e-16_ohm_m2": 15.0, "lowest_plasma_frequency_eV": 4.95, "highest_plasma_frequency_eV": 5.62, "resistivity_times_mean_free_path_along_best_axis_1e-16_ohm_m2": 14.2, "resistivity_times_mean_free_path_along_worst_axis_1e-16_ohm_m2": 16.8}, "structure": {"cell": {"a": 8.923, "c": 4.192}, "sites": [["Ag", "8h", 0.3264, 0.3264, 0], ["Au", "8i", 0.3375, 0, 0], ["Te", "2a", 0, 0, 0]], "relaxed_in": "r²SCAN", "starting_structure": "a calculated one from the Alexandria database"}, "ground_state": {"method": "r²SCAN", "program": "dft", "energy_above_hull_meV_per_atom": 92, "magnetic_order": "none"}, "notes_on_the_results": {"notes": ["The plasma frequency is 5.62 eV in the ab plane and 4.95 along c, with a root mean square of 5.40. On their own k-mesh, these sums have 0.29 states per eV and atom at the Fermi level.", "The resistivity times λ is 14.2 × 10⁻¹⁶ Ω m² in the ab plane and 16.8 along c, with a harmonic mean of 15.0."]}, "run_times": {"this_property": ["r²SCAN single point with band energies (9 atoms, 320 k-points, bands at 78 k-points): 13 s on 4 vCPUs (AMD EPYC).", "r²SCAN single point with band energies, 2 runs (9 atoms, 320 k-points): 13 s (bands at 134 k-points) and 27 s (bands at 320 k-points) on 16 vCPUs (Intel Xeon).", "BoltzTraP2, band interpolation and Boltzmann transport, 2 runs (9 atoms, 4 bands): 14 s (134 irreducible k-points) and 16 s (78 irreducible k-points) on 4 vCPUs (AMD EPYC).", "Together these used 14 vCPU-minutes."]}}